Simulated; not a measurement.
{"capacitor": "A film of polar (Pca2₁) HfO₂ (001), 8 cation planes thick, at the polar bulk's lattice, between Ti-ended TiN(111) electrodes, with 1/2 O removed and 1/2 N added for each outermost cation at the top face", "model": "It's a periodic stack at 0 K, which starts as one domain with abrupt, coherent interfaces, though the search may move their outermost anions. One slab of the electrode joins the film's top to the next image's bottom, which shorts the capacitor. The cell's area is 78.5 Å², each plane has 6 of the film's cations, and the electrodes are strained onto it. Unless a change is named, the film starts stoichiometric, with each face ending in half of a plane of O, one for each outermost cation. Polarisation is counted from the cubic fluorite's, with every O kept between its two planes of cations.", "method": "Plane-wave PAW DFT in VASP 6.6.1 at 520 eV, with 2 irreducible k-points, Gaussian smearing of 0.15 eV and no spin. For each face the learned potential PET-MAD proposed structures, from a basin-hopping search of the registry and the outermost atoms' places, at one orientation of the electrode. Where it found several low ones, they were ranked by three DFT steps each, in a film of 6 cation planes whose middle was held as in the bulk. The whole stack's atoms and its third cell vector were then relaxed in r²SCAN+rVV10, with PET-MAD proposing the steps. Every other method is a single point on that structure. A barrier is the distance from the Fermi level to the film's band edge, extrapolated to its outermost cations along the straight line of the electrostatic potential at its middle's atoms, whose slope is the field. In a polar (001) fluorite that line is fitted with a tail from each face, which falls to 31% a plane, so its field is the one that the middle would have without the faces' distortions. r²SCAN+rVV10's edges are those of a crystal that repeats the film's middle, on a Γ-centred mesh and without spin–orbit coupling. Each other method's edges are those, moved by its difference from r²SCAN+rVV10 in the bulk. r²SCAN+rVV10, PBEsol, LDA and RPBE, whose gaps are too small, are each self-consistent in the whole stack, as is TASK, whose gap is wider. The values with HSE06's edges keep r²SCAN+rVV10's potential and Fermi level in the stack. The polarisation is the Berry phase of the crystal that repeats the middle, and the displacement field adds the electrons' response to the film's field, by PBEsol's optical permittivity. A layer's offset is null where it lacks a fifth or more of the bulk's anions. A contact is a pair within 1.2 times the sum of its covalent radii, and isn't a bond where anions lie between two metals.", "known_errors": "These ideal interfaces miss our marks against measured ones, which are rough, oxidised and full of defects. Our 52 barriers with HSE06's edges are a mean of 0.6 eV (28%) off, counting three that we couldn't calculate as wholly wrong, and their changes between electrodes 0.47 eV (94%), with 71% of signs right. In GaN the Fermi level always came out too near the valence band, by up to 1.2 eV. In our own tests, HSE06 in the whole stack differed from its edges alone by a mean of 0.15 eV, and by up to 0.7 (25%). An electrode twice as thick moved two stacks' barriers by up to 0.07 eV (3%), and Quantum ESPRESSO matched VASP's PBEsol barriers to a mean of 0.01 eV (under 1%). The barriers' changes on switching also miss our mark. Eight are a mean of 0.7 eV (130%) from measured ones, which is worse than guessing no change. SrRuO₃'s screening length on BaTiO₃ is 2.1 and 3.4 times two measured ones. An electrode twice as thick moved two stacks' changes by 0.05 eV (14 and 10%). The four built-in voltages that we checked against measurements were a mean of 1.3 V (about 190%) off, and two had the wrong sign. These energies have no measured values to be checked against. Faces of nearly the same energy can have very different barriers, and the search can miss a lower one. Between HfO₂, Hf₀.₅Zr₀.₅O₂ and ZrO₂ on one electrode, beyond the usual shift between those films, 30% of the barriers differed by over 0.25 eV (14% of their mean), and the worst by 2.5 eV, which can reverse the change on switching. So such a difference may come from the face that was found, and not from the film or electrode.", "numerical_checks": {"polarised_upwards": "The relaxation took 15 DFT points, and left a largest force of 0.055 eV/Å. With the faces' tails fitted, r²SCAN+rVV10's voltage across the film, as the top's barrier less the bottom's, is -0.78 V, where a plain line gives -0.79. A single point with spin ended with moments of up to 0.27 µB, on Ti, and an energy 0.108 eV a cell lower. A finer k-mesh moves PBEsol's barriers by up to 0.026 eV (0.6% of its gap), and the voltage across the film from -0.575 to -0.602 V (by 5%). Spin moves r²SCAN+rVV10's barriers by up to 0.035 eV (0.7% of its gap), and the voltage across the film from -0.777 to -0.752 V (by 3%).", "polarised_downwards": "The relaxation took 6 DFT points, and left a largest force of 0.027 eV/Å. With the faces' tails fitted, r²SCAN+rVV10's voltage across the film, as the top's barrier less the bottom's, is 0.27 V, where a plain line gives 0.39. A single point with spin kept some moments, but changed the energy by under 0.005 eV a cell, which is too little to tell whether the stack is magnetic. A finer k-mesh moves PBEsol's barriers by up to 0.016 eV (0.4% of its gap), and the voltage across the film from 0.242 to 0.256 V (by 6%)."}, "doubts": ["Some of these results are doubtful; see the notes after them."], "the_film's_bulk": {"lattice": "stress-free", "atoms_in_its_cell": 12, "that_cell's_r²SCAN+rVV10_edges_A": [5.221, 5.012, 5.035], "angles_deg": [90.0, 90.0, 90.0], "gaps_eV": {"r²SCAN+rVV10": 4.95, "PBEsol": 4.36, "LDA": 4.28, "RPBE": 4.54, "TASK": 5.82, "HSE06": 6.12}, "the_polar_phase's_r²SCAN+rVV10_polarisation_across_the_film_uC_per_cm2": 54.8, "its_PBEsol_optical_permittivity": 5.0}, "the_electrodes": {"crystal": "rock-salt TiN", "face": "Ti-ended TiN(111)", "r²SCAN+rVV10_bulk_a_b_c_A": [4.222, 4.222, 4.222], "principal_strains_to_fit_the_film_percent": [1.0, 0.7], "atomic_planes": 7, "atoms_in_its_first_plane": {"Ti": 10}}, "on_switching": {"about": "Each polarity has its own lowest interfaces, so these include any change in their bonding or registry, which a real electrode may not follow. The effective screening length is ε₀ times the barrier's change over the displacement field's, and is negative where that bonding outweighs the imperfect screening.", "the_bottom_electrode": {"electron_barrier_with_the_polarisation_pointing_away_less_towards_it_eV": {"r²SCAN+rVV10": -0.24, "PBEsol": -0.26, "LDA": -0.22, "RPBE": -0.24, "TASK": -0.27, "the_methods_agree_in_sign": "yes", "PBEsol_on_a_finer_k-mesh": -0.22, "r²SCAN+rVV10_with_spin": -0.28}, "r²SCAN+rVV10_effective_screening_length_A": -0.022}, "the_top_electrode": {"electron_barrier_with_the_polarisation_pointing_away_less_towards_it_eV": {"r²SCAN+rVV10": 1.28, "PBEsol": 1.08, "LDA": 1.03, "RPBE": 1.19, "TASK": 1.68, "the_methods_agree_in_sign": "yes", "PBEsol_on_a_finer_k-mesh": 1.08, "r²SCAN+rVV10_with_spin": 1.29}, "r²SCAN+rVV10_effective_screening_length_A": 0.117}, "built-in_voltage_as_the_top's_electron_barrier_less_the_bottom's_interpolated_to_no_displacement_field_V": {"r²SCAN+rVV10": -0.29, "PBEsol": -0.19, "LDA": -0.18, "RPBE": -0.25, "TASK": -0.46, "the_methods_agree_in_sign": "yes"}, "mean_of_the_two_electron_barriers_upwards_less_downwards_eV": {"r²SCAN+rVV10": -0.76, "PBEsol": -0.67, "LDA": -0.63, "RPBE": -0.72, "TASK": -0.97, "the_methods_agree_in_sign": "yes"}, "energy_polarised_upwards_less_downwards_J_per_m2": {"r²SCAN+rVV10": -0.08, "PBEsol": -0.11, "LDA": -0.19, "RPBE": 0.04, "the_methods_agree_in_sign": "no", "PBEsol_on_a_finer_k-mesh": -0.11, "r²SCAN+rVV10_with_spin": -0.1}, "r²SCAN+rVV10_voltage_on_the_top_electrode_that_would_make_both_equally_stable_to_first_order_V": 0.08}, "what_the_change_does": {"about": "These are against the same capacitor with no change. The changed face was searched afresh, so they include any change in its reconstruction or registry, which can outweigh a small change's own effect. The O goes to O₂ and the N comes from N₂ at 0 K, with no zero-point energy or correction of the molecule's binding.", "without_the_change": "It stays polar, with 101% of the bulk's polarisation across its middle.", "polarised_upwards": {"outcome": "It stays polar, with 87% of the bulk's polarisation across its middle.", "shift_of_the_top's_electron_barrier_eV": {"r²SCAN+rVV10": -1.0, "PBEsol": -0.83, "LDA": -0.77, "RPBE": -0.93, "TASK": -1.38, "the_methods_agree_in_sign": "yes"}, "energy_of_the_change_eV_for_each_atom_replaced": {"r²SCAN+rVV10": 1.78, "PBEsol": 1.63, "LDA": 1.62, "RPBE": 1.91, "the_methods_agree_in_sign": "yes", "PBEsol_on_a_finer_k-mesh": 1.63, "r²SCAN+rVV10_with_spin": 1.77}}, "polarised_downwards": {"outcome": "It stays polar, with 95% of the bulk's polarisation across its middle.", "shift_of_the_top's_electron_barrier_eV": {"r²SCAN+rVV10": 0.4, "PBEsol": 0.38, "LDA": 0.4, "RPBE": 0.39, "TASK": 0.41, "the_methods_agree_in_sign": "yes"}, "energy_of_the_change_eV_for_each_atom_replaced": {"r²SCAN+rVV10": 1.92, "PBEsol": 1.8, "LDA": 1.93, "RPBE": 1.84, "the_methods_agree_in_sign": "yes", "PBEsol_on_a_finer_k-mesh": 1.81, "r²SCAN+rVV10_with_spin": 1.94}}}, "polarised_upwards": {"outcome": "It stays polar, with 87% of the bulk's polarisation across its middle.", "between_the_outermost_cation_planes_A": 17.45, "barriers_at_the_bottom_and_top_eV": {"HSE06's edges on r²SCAN+rVV10's line-up": {"for_electrons": [1.46, 0.68], "for_holes": [4.64, 5.42]}, "r²SCAN+rVV10": {"for_electrons": [1.04, 0.26], "for_holes": [3.89, 4.67]}, "PBEsol": {"for_electrons": [0.85, 0.27], "for_holes": [3.5, 4.07]}, "LDA": {"for_electrons": [0.82, 0.26], "for_holes": [3.44, 4.0]}, "RPBE": {"for_electrons": [0.96, 0.26], "for_holes": [3.57, 4.26]}, "TASK": {"for_electrons": [1.39, 0.26], "for_holes": [4.41, 5.54]}, "PBEsol_on_a_finer_k-mesh": {"for_electrons": [0.87, 0.27], "for_holes": [3.47, 4.07]}, "r²SCAN+rVV10_with_spin": {"for_electrons": [1.0, 0.25], "for_holes": [3.92, 4.68]}}, "upward_field_in_the_film_MV_per_cm": {"r²SCAN+rVV10": -4.5, "PBEsol": -3.3, "LDA": -3.2, "RPBE": -4.0, "TASK": -6.5}, "r²SCAN+rVV10_in_the_middle": {"upward_polarisation_of_its_structure_at_no_field_uC_per_cm2": 47.9, "upward_displacement_field_uC_per_cm2": 45.9, "strain_across_the_film_percent": 0.2}, "r²SCAN+rVV10_cation_planes_from_the_bottom": {"height_A": [0.0, 2.48, 5.01, 7.53, 10.05, 12.58, 15.12, 17.45], "cations'_offset_above_their_layer's_anions_A": [null, 0.24, 0.25, 0.26, 0.26, 0.25, 0.23, null], "that_offset_in_the_bulk_A": [0.29, 0.29, 0.29, 0.29, 0.29, 0.29, 0.29, 0.29], "states_at_the_Fermi_level_per_eV_and_cation": [0.26, 0.015, 0.0022, 0.00077, 0.0047, 0.059, 0.1, 0.4], "nearest_phase_of_each_pair_of_neighbouring_layers": ["polar upwards", "polar upwards", "polar upwards", "polar upwards", "polar upwards", "polar upwards", "polar upwards, but distorted"], "cations'_mean_Bader_charge_e": [2.15, 2.65, 2.66, 2.66, 2.66, 2.65, 2.62, 1.89]}, "r²SCAN+rVV10_interfaces": {"bottom": {"outermost_cations_to_the_electrode's_first_plane_A": 2.75, "that_plane's_buckling_A": 0.19, "outermost_non-metals'_heights_beyond_those_cations_A": {"O": [1.35, 1.39, 1.46, 1.47, 1.63, 1.65]}, "contacts_from_the_film_to_the_electrode": [{"pair": "O–Ti", "per_nm2": 22.9, "shortest_and_mean_A": [2.06, 2.16]}, {"pair": "Hf–Ti", "per_nm2": 28.0, "shortest_and_mean_A": [2.9, 3.44]}], "Bader_charge_of_the_electrode's_nearer_half_e_per_nm2": 6.21, "outermost_non-metals'_mean_Bader_charges_e": {"O": -1.4}, "search": "PET-MAD relaxed 192 structures, and DFT tried 4. In J/m² over the chosen one they had 0.00, 0.01, 0.04, 0.10 in r²SCAN+rVV10, roughly, and 0.00, 0.03, 0.03, 0.12 on PET-MAD."}, "top": {"outermost_cations_to_the_electrode's_first_plane_A": 2.55, "that_plane's_buckling_A": 0.2, "outermost_non-metals'_heights_beyond_those_cations_A": {"N": [1.19, 1.2, 1.21], "O": [1.18, 1.43, 1.47]}, "contacts_from_the_film_to_the_electrode": [{"pair": "N–Ti", "per_nm2": 11.5, "shortest_and_mean_A": [2.07, 2.16]}, {"pair": "O–Ti", "per_nm2": 11.5, "shortest_and_mean_A": [2.09, 2.14]}, {"pair": "Hf–Ti", "per_nm2": 26.7, "shortest_and_mean_A": [2.85, 3.25]}], "the_film_is_reconstructed_here": "Its atoms under the outermost cations lie up to 0.7 Å from the bulk's sites.", "Bader_charge_of_the_electrode's_nearer_half_e_per_nm2": 6.83, "outermost_non-metals'_mean_Bader_charges_e": {"N": -1.79, "O": -1.38}, "search": "PET-MAD relaxed 192 structures, and DFT tried 4. In J/m² over the chosen one they had 0.06, 0.00, 0.06, 0.09 in r²SCAN+rVV10, roughly, and -0.01, 0.00, 0.02, 0.03 on PET-MAD."}}, "r²SCAN+rVV10_structure": {"formula": "O93Hf48N33Ti40", "cell_A": [[5.221, 0.0, 0.0], [0.0, 15.035, 0.0], [0.809, -4.422, 29.885]], "only_these_atoms_are_printed": "those from 0.7 Å inside the outermost cations' planes to 3.7 Å outside", "atoms_x_y_z_A": "Ti 0.82 5.64 -2.85; Ti 3.44 7.15 -2.83; Ti 3.38 4.13 -2.81; Ti 0.66 2.64 -2.75; Ti 0.83 14.73 -2.75; Ti 3.42 13.15 -2.75; Ti 3.34 1.12 -2.73; Ti 0.74 8.67 -2.68; Ti 0.78 11.69 -2.68; Ti 3.41 10.19 -2.66; O 4.34 5.61 -1.65; O 1.73 7.04 -1.63; O 1.62 1.26 -1.47; O 4.09 2.71 -1.46; O 1.48 4.13 -1.39; O 4.11 8.58 -1.35; Hf 2.48 2.66 -0.07; Hf 5.19 0.13 -0.02; Hf 5.17 10.11 -0.02; Hf 2.58 12.68 -0.01; Hf 2.60 7.79 0.04; Hf 0.01 5.12 0.08; Hf 4.78 2.52 17.33; Hf 2.60 10.34 17.42; Hf 2.46 0.05 17.45; Hf 5.17 12.66 17.45; Hf 2.49 5.52 17.53; Hf 5.15 7.51 17.54; O 0.76 14.80 18.63; N 3.37 7.16 18.64; N 0.75 5.78 18.65; N 3.44 1.40 18.66; O 3.35 4.22 18.88; O 0.72 2.75 18.92; Ti 1.58 13.24 19.92; Ti 4.28 14.78 19.94; Ti 4.34 5.78 19.96; Ti 1.70 7.22 19.97; Ti 4.18 11.70 19.97; Ti 4.12 8.66 20.02; Ti 1.66 1.25 20.02; Ti 1.53 4.33 20.05; Ti 1.54 10.25 20.06; Ti 4.14 2.70 20.11; N 2.45 11.74 21.09; N 5.02 10.22 21.09; N 2.49 14.75 21.10; N 5.08 13.24 21.11; N 2.43 8.75 21.15; N 5.09 1.23 21.15"}}, "polarised_downwards": {"outcome": "It stays polar, with 95% of the bulk's polarisation across its middle.", "between_the_outermost_cation_planes_A": 17.54, "barriers_at_the_bottom_and_top_eV": {"HSE06's edges on r²SCAN+rVV10's line-up": {"for_electrons": [1.7, 1.97], "for_holes": [4.43, 4.17]}, "r²SCAN+rVV10": {"for_electrons": [1.28, 1.54], "for_holes": [3.68, 3.42]}, "PBEsol": {"for_electrons": [1.11, 1.35], "for_holes": [3.27, 3.03]}, "LDA": {"for_electrons": [1.04, 1.3], "for_holes": [3.25, 3.0]}, "RPBE": {"for_electrons": [1.2, 1.46], "for_holes": [3.36, 3.1]}, "TASK": {"for_electrons": [1.66, 1.94], "for_holes": [4.18, 3.9]}, "PBEsol_on_a_finer_k-mesh": {"for_electrons": [1.09, 1.35], "for_holes": [3.29, 3.03]}}, "upward_field_in_the_film_MV_per_cm": {"r²SCAN+rVV10": 1.5, "PBEsol": 1.4, "LDA": 1.4, "RPBE": 1.5, "TASK": 1.6}, "r²SCAN+rVV10_in_the_middle": {"upward_polarisation_of_its_structure_at_no_field_uC_per_cm2": -52.1, "upward_displacement_field_uC_per_cm2": -51.5, "strain_across_the_film_percent": -0.1}, "r²SCAN+rVV10_cation_planes_from_the_bottom": {"height_A": [0.0, 2.45, 4.98, 7.49, 10.01, 12.53, 15.05, 17.54], "cations'_offset_above_their_layer's_anions_A": [null, -0.28, -0.28, -0.28, -0.28, -0.27, -0.26, null], "that_offset_in_the_bulk_A": [-0.29, -0.29, -0.29, -0.29, -0.29, -0.29, -0.29, -0.29], "states_at_the_Fermi_level_per_eV_and_cation": [0.3, 0.017, 0.0014, 0.00011, 3.9e-05, 0.00041, 0.0073, 0.089], "cations'_mean_Bader_charge_e": [1.91, 2.64, 2.66, 2.66, 2.66, 2.66, 2.65, 2.28]}, "r²SCAN+rVV10_interfaces": {"bottom": {"outermost_cations_to_the_electrode's_first_plane_A": 2.6, "that_plane's_buckling_A": 0.25, "outermost_non-metals'_heights_beyond_those_cations_A": {"O": [0.44, 0.61, 0.61, 0.94, 1.12, 1.4]}, "contacts_from_the_film_to_the_electrode": [{"pair": "O–Ti", "per_nm2": 12.7, "shortest_and_mean_A": [1.97, 2.12]}, {"pair": "Hf–Ti", "per_nm2": 28.0, "shortest_and_mean_A": [2.85, 3.3]}], "Bader_charge_of_the_electrode's_nearer_half_e_per_nm2": 4.02, "outermost_non-metals'_mean_Bader_charges_e": {"O": -1.34}, "search": "PET-MAD relaxed 192 structures, and DFT tried 4. In J/m² over the chosen one they had 0.10, 0.14, 0.13, 0.00 in r²SCAN+rVV10, roughly, and -0.28, -0.27, -0.26, 0.00 on PET-MAD."}, "top": {"outermost_cations_to_the_electrode's_first_plane_A": 2.76, "that_plane's_buckling_A": 0.17, "outermost_non-metals'_heights_beyond_those_cations_A": {"N": [1.42, 1.43, 1.48], "O": [1.49, 1.63, 1.63]}, "contacts_from_the_film_to_the_electrode": [{"pair": "O–Ti", "per_nm2": 11.5, "shortest_and_mean_A": [2.07, 2.13]}, {"pair": "N–Ti", "per_nm2": 11.5, "shortest_and_mean_A": [2.09, 2.11]}, {"pair": "Hf–Ti", "per_nm2": 22.9, "shortest_and_mean_A": [2.92, 3.33]}], "Bader_charge_of_the_electrode's_nearer_half_e_per_nm2": 6.92, "outermost_non-metals'_mean_Bader_charges_e": {"N": -1.8, "O": -1.39}, "search": "PET-MAD relaxed 192 structures, and DFT tried 4. In J/m² over the chosen one they had 0.00, 0.13, 0.13, 0.35 in r²SCAN+rVV10, roughly, and 0.00, 0.06, 0.10, 0.19 on PET-MAD."}}, "r²SCAN+rVV10_structure": {"formula": "O93Hf48N33Ti40", "cell_A": [[5.221, 0.0, 0.0], [0.0, 15.035, 0.0], [0.755, 0.663, 30.054]], "only_these_atoms_are_printed": "those from 0.7 Å inside the outermost cations' planes to 3.7 Å outside", "atoms_x_y_z_A": "Ti 3.86 7.85 -2.67; Ti 1.29 6.38 -2.67; Ti 1.25 0.36 -2.67; Ti 3.86 10.90 -2.64; Ti 3.90 4.87 -2.62; Ti 1.30 12.37 -2.61; Ti 3.85 1.85 -2.60; Ti 3.94 13.93 -2.57; Ti 1.31 3.34 -2.55; Ti 1.22 9.33 -2.42; O 2.33 11.02 -1.40; O 1.10 13.93 -1.12; O 3.74 3.72 -0.94; O 3.69 13.63 -0.61; O 1.15 3.74 -0.61; O 1.03 9.06 -0.44; Hf 5.19 7.40 -0.17; Hf 2.55 0.18 -0.14; Hf 2.44 5.19 -0.13; Hf 5.04 2.41 -0.02; Hf 2.77 9.81 0.22; Hf 0.11 12.78 0.24; Hf 0.06 4.96 17.51; Hf 2.68 12.42 17.52; Hf 2.64 7.57 17.52; Hf 0.05 0.07 17.53; Hf 2.82 2.41 17.57; Hf 0.27 10.03 17.61; N 3.81 1.04 18.97; N 1.19 11.53 18.97; O 3.83 4.08 19.03; N 1.20 8.50 19.03; O 1.12 5.55 19.17; O 3.74 6.98 19.18; Ti 2.03 10.04 20.23; Ti 4.74 11.56 20.25; Ti 4.64 2.50 20.25; Ti 2.12 1.02 20.26; Ti 4.73 8.50 20.29; Ti 2.07 4.07 20.31; Ti 4.57 14.67 20.33; Ti 1.96 12.93 20.33; Ti 1.98 7.09 20.36; Ti 4.60 5.54 20.40"}}, "notes_on_the_results": {"doubts": ["With the film polarised upwards, in r²SCAN+rVV10 a band edge at a face is within 0.3 eV of the Fermi level or past it, so carriers may spill into the film and screen it more than they would with the true gap.", "With the film polarised upwards, the top face's electron barrier hardly rises from PBEsol to r²SCAN+rVV10, though the gap does, so electrons in the film probably pin it, and its value with HSE06's edges may be too high."]}, "run_times": ["r²SCAN+rVV10 relaxation of the film's bulk crystal in VASP (12 atoms): 678 s on 32 vCPUs (AMD EPYC).", "r²SCAN+rVV10, PBEsol, LDA, RPBE, TASK band edges of the film's bulk crystal in VASP (12 atoms): 100 s on 32 vCPUs (AMD EPYC).", "HSE06 band edges of the film's bulk crystal in VASP (12 atoms): 1,671 s on 32 vCPUs (AMD EPYC).", "r²SCAN+rVV10 Berry phases and PBEsol optical permittivity of the film's bulk crystal in VASP (12 atoms): 1,045 s on 32 vCPUs (AMD EPYC).", "r²SCAN+rVV10 relaxation of an electrode's bulk crystal in VASP (8 atoms): 752 s on 16 vCPUs (AMD EPYC).", "r²SCAN+rVV10 relaxation and single points of a molecule in VASP, 2 runs (2 atoms): 178 to 313 s each on 16 vCPUs (AMD EPYC).", "search for an interface's structure with the learned potential PET-MAD, 4 runs (142 atoms): 451 to 807 s each on 32 vCPUs (AMD EPYC, Intel Xeon).", "first relaxation of a capacitor with the learned potential PET-MAD, 18 runs (178 to 214 atoms): 17 to 44 s each on 8 vCPUs (AMD EPYC, Intel Xeon).", "r²SCAN+rVV10 relaxation of a capacitor in VASP, with steps from PET-MAD, 20 runs (178 to 214 atoms): 2,510 to 16,111 s each on 32 vCPUs (AMD EPYC, Intel Xeon).", "r²SCAN+rVV10 single point of a capacitor in VASP, with Bader charges by critic2, 3 runs (214 atoms): 2,698 to 5,623 s each on 32 vCPUs (AMD EPYC, Intel Xeon).", "PBEsol, LDA, RPBE single points of a capacitor in VASP, 3 runs (214 atoms): 4,832 to 8,331 s each on 32 vCPUs (AMD EPYC).", "PBEsol single point of a capacitor in VASP, 3 runs (214 atoms): 2,608 to 4,117 s each on 32 vCPUs (Intel Xeon).", "r²SCAN+rVV10 single point of a capacitor with spin in VASP, 3 runs (214 atoms): 5,157 to 7,418 s each on 32 vCPUs (AMD EPYC, Intel Xeon).", "TASK single point of a capacitor in VASP, 3 runs (214 atoms): 2,669 to 3,657 s each on 32 vCPUs (AMD EPYC, Intel Xeon).", "r²SCAN+rVV10 band edges and Berry phase of a crystal that repeats the film's middle in VASP, 3 runs (12 atoms): 79 to 116 s each on 32 vCPUs (AMD EPYC)."]}